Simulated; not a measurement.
{"formula": "Sr2Ca7", "space_group": "P-62m", "property": "magnetic ground state among collinear orders", "method": {"name": "r²SCAN", "program": "dft", "known_error": "On metals with no moment on V to Ni or in an f shell in our tests, it told rightly whether a magnet has a net moment or is an antiferromagnet in 4 of 7, gave moments to 7 of 18 that have no magnetic order, and made weak magnets' moments several times too large. Its competing phases and elements may have used any of our builds. Put on one zero, their energies agreed within 0.13 meV per atom in nine of ten, but about one magnetic run in fifty ended in another state."}, "notes": ["The moments are spins alone, and a site's is that within a sphere whose radius is about 0.4 of its atom's shortest bond."], "caution": "Some of these results are doubtful; see the notes after them.", "structure": {"cell": {"a": 11.079, "c": 3.891}, "sites": [["Sr", "2c", "1/3", "2/3", 0], ["Ca", "1b", 0, 0, 0.5], ["Ca", "3f", 0.3073, 0, 0], ["Ca", "3g", 0.6529, 0, 0.5]], "relaxed_in": "r²SCAN", "starting_structure": "a calculated one from the Alexandria database"}, "values": {"magnetic_order": "ferromagnetic", "kind_of_order_is_decided_in_this_method": true, "net_moment_μB_per_formula_unit": 0.81, "magnetisation_T": 0.023, "site_moments_μB": {"Sr": 0.1}, "spin_polarisation_at_fermi_level_percent": -20, "list_of_orders": [{"order": "parallel spins", "energy_meV_per_magnetic_atom": 0}, {"order": "no moments", "energy_meV_per_magnetic_atom": 13.5}]}, "ground_state": {"method": "r²SCAN", "program": "dft", "energy_above_hull_meV_per_atom": 47}, "notes_on_the_results": {"notes": ["By their coarse meshes of k-points, the list's energies can be several meV off.", "The polarisation is averaged over about 0.1 eV, and is negative since it favours the minority spin.", "Another structure of this formula, one from Alexandria in space group P-31m, lies 24 meV per atom below the crystal.", "DFT often gives a metal weak moments that the real one lacks, so this one's may not be real.", "This is the lowest state found from seven collinear starts. The list's distances and energies, per Sr, are from rougher runs with fewer k-points, on the structure relaxed from parallel spins. With the two compared states relaxed and with the full k-points, the best other state lies 7.7 meV per Sr higher. Most of the moment lies outside the spheres of the atoms that count as magnetic, so these energies aren't couplings between those atoms' spins."]}}